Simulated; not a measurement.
{"material": "amorphous SiO₂/largely crystalline HfO₂ with an oxide layer of 75% Ga and 25% Ti", "family": "dipole layers between amorphous silica and largely crystalline hafnia", "design": {"dopant": "Ga", "codopant": "Ti", "share": 25}, "added_cations_1e14_per_cm2": {"Ga": 5.44, "Ti": 1.81}, "method": "Learned potentials made this structure. NEP89 quenched the two films, and PET-MAD relaxed them, and then, with every mass set to 25 u, melted the middle of the stack at 5000 K, held it at 3200 K for 4.5 ps, cooled it to 1400 K in 9 ps and then to 100 K, and relaxed it. r²SCAN at 500 eV (PAW, Γ point, dipole correction) then relaxed it for up to 12 steps, towards 0.12 eV/Å. Atoms tagged 0 stayed where the potentials put them, and those tagged 2 moved as one body. The undoped stacks' and crystalline oxides' values were calculated beforehand in the DFT code, with the same PAW files. A threshold shift is the vacuum step of a blank, which is the same stack with a layer of HfO₂, less this stack's.", "check_against_measurements": "This method missed its check: for six elements, differences between mean shifts were 0.32 V off, where 0.25 was allowed and predicting no change gives 0.44. That supports a large change's direction, and not its size. The other quantities are unchecked. No measured shift was compared for Ga. Measured with Ti alone, in other stacks: about +0.25 V for 1 nm of its oxide (Maeng et al., Applied Physics Letters 96, 082905, 2010).", "limits": "There is no silicon channel, gate metal or fixed charge, and the layer was put at the interface by hand. The potentials have no explicit long-range electrostatics. PET-MAD's energies favour large dipoles more than r²SCAN's do, so it probably exaggerates differences between layers. The slab's free faces can set its gap. The melt's height is fixed by an assumed volume for each oxide, which the added thickness mostly repeats.", "note": "This is one small glass. Its step scatters from glass to glass by 0.6 to 1.2 V, depending on the layer, so only the mean of many is a prediction. A state's shares are as the DFT code divides it among the atoms, and another division would give other shares.", "zero_of_the_shifts": "The blank only adds HfO₂ to HfO₂, which should shift nothing, yet its vacuum step lies 0.26 ± 0.05 V from that of the stack with no layer, for an unknown cause. So the zero of these shifts is unsure by about that much, and those from the blank were mostly more negative than the measured ones.", "threshold_shift_of_all_cells_V": {"mean": 0.077, "standard_error": 0.066, "cells": 128, "mean_from_the_stack_with_no_layer": 0.342}, "r2SCAN": {"vacuum_step_hafnia_less_silica_eV": -1.186, "slab_gap_eV": 3.404, "highest_filled_state_shares": {"O": 0.95, "Si": 0.0, "Hf": 0.03, "Ga": 0.02, "Ti": 0.0}, "lowest_empty_state_shares": {"O": 0.22, "Si": 0.0, "Hf": 0.06, "Ga": 0.01, "Ti": 0.71}, "threshold_shift_V": 0.412, "largest_force_left_eV_per_angstrom": 0.105, "dopants": {"Ga": {"effective_coordination_number": 3.8, "oxygen_bond_angstrom": 1.853, "share_of_its_oxygens_on_Si": 0.1, "share_of_its_oxygens_on_Hf": 0.85}, "Ti": {"effective_coordination_number": 4.44, "oxygen_bond_angstrom": 1.863, "share_of_its_oxygens_on_Si": 0.11, "share_of_its_oxygens_on_Hf": 0.78}}, "Si_O_Si_bridges": 46, "oxygens_on_one_Si": 4, "O_O_bonds": 0}, "structure_from_the_learned_potentials": {"cell_angstrom": [10.5, 10.5, 29.0], "elements": "O O O O O O Si O O O O Si O Si O O O O O O Si Si O O O Si O O Si Si O O Si O O O Si Si O O O Si O Si O Si O O O O O Si Si Si O O Si Si O Si O Si O Si O O O Si O O O Si O O O Hf O O O Hf Hf Hf O O O Hf Hf O O O O O O O O O O O Hf O O Hf O Hf O Hf O O Hf Hf O O Hf O O Hf Hf Hf O O O O O Hf Hf Hf O O O O O O Hf O O O Hf Hf O O Hf Hf O O O O O Ga O O Ti O O Ti Ga Ga Ga O Ga O O O O O Ga", "tags": "100011010110110101000100011010111101001101001011100110001101101100100010121122221211212212122221111112212112212121122112222121111212211211122212111111111111111111111", "positions_angstrom": [[0.107, 4.132, 12.912], [0.661, 9.747, 8.329], [6.392, 0.08, 6.064], [7.056, 6.276, 7.954], [8.982, 0.999, 12.169], [6.53, 4.439, 9.768], [3.548, 4.322, 8.576], [1.01, 0.793, 13.282], [1.014, 5.761, 5.706], [2.373, 8.429, 10.05], [6.326, 7.792, 13.662], [2.032, 4.522, 6.005], [2.969, 9.462, 12.356], [6.408, 9.38, 10.13], [0.21, 8.219, 6.211], [8.672, 2.039, 9.63], [8.786, 9.761, 7.054], [3.642, 5.354, 9.795], [6.623, 9.384, 8.478], [3.448, 2.837, 9.223], [7.683, 5.137, 8.884], [3.568, 8.48, 11.19], [4.848, 4.446, 7.606], [6.923, 8.059, 6.128], [3.56, 4.6, 5.353], [10.237, 6.273, 9.68], [4.913, 4.213, 11.859], [0.083, 6.417, 8.117], [1.745, 9.856, 9.537], [8.781, 2.547, 8.078], [7.096, 8.181, 11.014], [2.539, 4.803, 12.23], [10.032, 0.15, 13.102], [4.85, 9.184, 10.496], [0.452, 0.403, 5.95], [0.679, 5.218, 10.472], [10.4, 6.648, 6.507], [6.131, 1.59, 6.631], [0.792, 6.704, 12.632], [8.764, 7.244, 12.755], [1.228, 3.154, 5.556], [0.975, 5.176, 12.09], [7.602, 1.926, 7.19], [0.953, 1.858, 6.517], [10.219, 7.69, 10.463], [5.069, 4.354, 6.0], [8.729, 5.749, 9.919], [3.98, 6.975, 11.712], [7.237, 2.887, 11.675], [2.431, 1.623, 7.126], [10.278, 2.245, 7.571], [2.187, 0.415, 12.189], [7.962, 1.557, 11.017], [3.51, 1.493, 8.318], [5.62, 2.829, 5.679], [5.017, 1.381, 7.785], [7.184, 7.269, 12.405], [6.501, 4.301, 11.383], [8.871, 6.285, 6.021], [3.781, 5.38, 11.407], [1.278, 0.26, 10.81], [7.275, 6.494, 6.362], [6.927, 5.676, 12.081], [10.144, 7.71, 12.096], [2.263, 4.556, 7.617], [8.531, 4.134, 7.946], [6.938, 0.345, 10.655], [10.399, 9.663, 6.883], [6.222, 5.468, 5.607], [3.064, 0.186, 9.128], [10.373, 9.215, 12.504], [7.186, 9.444, 6.943], [3.997, 3.354, 14.766], [4.013, 10.272, 23.635], [5.982, 1.563, 13.769], [9.208, 7.934, 19.482], [9.25, 2.626, 21.633], [7.51, 7.832, 23.589], [7.516, 10.275, 23.638], [5.761, 3.874, 23.217], [9.204, 2.778, 19.508], [7.512, 1.215, 22.112], [1.234, 2.863, 15.451], [0.484, 1.464, 19.997], [4.011, 2.58, 23.584], [2.918, 3.227, 16.404], [4.016, 6.46, 22.111], [9.263, 0.096, 21.824], [4.008, 1.608, 19.951], [4.01, 5.023, 23.643], [3.967, 9.318, 19.702], [2.256, 2.62, 21.632], [0.516, 5.019, 23.647], [9.258, 7.874, 21.632], [5.765, 0.097, 21.82], [8.289, 7.672, 15.656], [9.236, 10.38, 14.517], [0.908, 8.585, 15.513], [3.938, 0.44, 18.293], [7.736, 9.307, 19.427], [9.467, 1.546, 17.956], [5.765, 9.125, 23.21], [5.759, 2.623, 21.629], [2.073, 3.012, 19.594], [7.511, 5.024, 23.647], [0.523, 0.26, 18.311], [1.87, 4.453, 17.96], [0.506, 2.577, 23.588], [9.26, 3.874, 23.222], [5.892, 8.276, 19.409], [5.764, 5.344, 21.827], [9.451, 9.624, 17.488], [7.513, 6.463, 22.117], [3.755, 4.164, 19.724], [5.763, 10.246, 18.297], [2.266, 9.122, 23.21], [0.517, 6.457, 22.115], [7.689, 0.328, 18.009], [2.298, 9.717, 17.782], [2.272, 7.869, 21.625], [7.505, 2.581, 23.59], [4.02, 7.83, 23.583], [9.264, 5.347, 21.835], [2.323, 8.202, 19.514], [4.012, 1.211, 22.11], [6.059, 3.704, 16.917], [0.492, 9.226, 19.628], [7.521, 6.868, 20.016], [0.403, 4.027, 19.984], [0.521, 7.828, 23.582], [7.644, 1.479, 19.866], [2.264, 5.342, 21.825], [9.264, 9.126, 23.215], [7.041, 10.004, 16.0], [4.166, 8.605, 15.744], [0.514, 10.269, 23.64], [6.142, 8.24, 15.688], [7.523, 1.204, 14.865], [2.056, 1.751, 17.975], [2.261, 0.094, 21.821], [0.512, 1.209, 22.114], [2.262, 3.873, 23.217], [0.546, 6.633, 19.938], [5.765, 7.872, 21.625], [9.216, 4.327, 18.253], [4.275, 4.769, 17.008], [5.993, 7.553, 17.607], [4.431, 2.383, 13.336], [4.449, 2.07, 17.158], [8.844, 2.647, 14.639], [10.313, 3.677, 14.694], [10.127, 5.151, 15.701], [7.125, 5.104, 16.159], [0.214, 5.304, 18.516], [5.259, 3.122, 19.907], [9.652, 8.886, 15.744], [8.668, 6.012, 16.374], [3.285, 1.582, 12.232], [2.482, 8.348, 16.317], [7.121, 1.955, 16.689], [2.438, 7.088, 17.793], [9.601, 6.773, 17.875], [6.507, 3.757, 18.82], [4.033, 6.789, 19.867], [3.565, 5.639, 18.446]]}, "structure_after_r2SCAN": {"cell_angstrom": [10.5, 10.5, 29.0], "elements": "O O O O O O Si O O O O Si O Si O O O O O O Si Si O O O Si O O Si Si O O Si O O O Si Si O O O Si O Si O Si O O O O O Si Si Si O O Si Si O Si O Si O Si O O O Si O O O Si O O O Hf O O O Hf Hf Hf O O O Hf Hf O O O O O O O O O O O Hf O O Hf O Hf O Hf O O Hf Hf O O Hf O O Hf Hf Hf O O O O O Hf Hf Hf O O O O O O Hf O O O Hf Hf O O Hf Hf O O O O O Ga O O Ti O O Ti Ga Ga Ga O Ga O O O O O Ga", "tags": "100011010110110101000100011010111101001101001011100110001101101100100010121122221211212212122221111112212112212121122112222121111212211211122212111111111111111111111", "positions_angstrom": [[-0.074, 4.294, 12.727], [0.661, 9.747, 8.329], [6.392, 0.08, 6.064], [7.056, 6.276, 7.954], [8.935, 1.096, 12.138], [6.484, 4.479, 9.738], [3.548, 4.322, 8.576], [0.946, 0.797, 13.267], [1.014, 5.761, 5.706], [2.343, 8.459, 10.071], [6.173, 7.916, 13.464], [2.032, 4.522, 6.005], [2.966, 9.572, 12.324], [6.397, 9.41, 10.109], [0.21, 8.219, 6.211], [8.671, 2.044, 9.615], [8.786, 9.761, 7.054], [3.633, 5.366, 9.793], [6.623, 9.384, 8.478], [3.448, 2.837, 9.223], [7.683, 5.137, 8.884], [3.548, 8.536, 11.194], [4.848, 4.446, 7.606], [6.923, 8.059, 6.128], [3.56, 4.6, 5.353], [10.216, 6.306, 9.664], [4.865, 4.239, 11.847], [0.083, 6.417, 8.117], [1.729, 9.88, 9.536], [8.781, 2.547, 8.078], [7.129, 8.202, 10.927], [2.495, 4.857, 12.252], [9.954, 0.209, 13.06], [4.846, 9.191, 10.49], [0.452, 0.403, 5.95], [0.755, 5.321, 10.408], [10.4, 6.648, 6.507], [6.131, 1.59, 6.631], [0.772, 6.811, 12.577], [8.708, 7.261, 12.738], [1.228, 3.154, 5.556], [0.949, 5.285, 12.028], [7.602, 1.926, 7.19], [0.953, 1.858, 6.517], [10.134, 7.728, 10.425], [5.069, 4.354, 6.0], [8.739, 5.706, 9.935], [3.922, 7.018, 11.714], [7.224, 2.952, 11.616], [2.431, 1.623, 7.126], [10.278, 2.245, 7.571], [2.127, 0.494, 12.159], [7.916, 1.602, 10.978], [3.51, 1.493, 8.318], [5.62, 2.829, 5.679], [5.017, 1.381, 7.785], [7.138, 7.321, 12.328], [6.46, 4.346, 11.348], [8.871, 6.285, 6.021], [3.73, 5.431, 11.402], [1.234, 0.308, 10.777], [7.275, 6.494, 6.362], [6.85, 5.728, 12.042], [10.07, 7.768, 12.058], [2.263, 4.556, 7.617], [8.531, 4.134, 7.946], [6.899, 0.382, 10.634], [10.399, 9.663, 6.883], [6.222, 5.468, 5.607], [3.064, 0.186, 9.128], [10.226, 9.293, 12.402], [7.186, 9.444, 6.943], [4.088, 3.516, 14.698], [3.656, 10.592, 23.31], [5.847, 1.63, 13.467], [8.864, 8.245, 19.16], [8.893, 2.945, 21.309], [7.153, 8.152, 23.265], [7.158, 10.594, 23.313], [5.404, 4.193, 22.893], [8.821, 3.081, 19.163], [7.155, 1.534, 21.788], [1.107, 3.098, 15.075], [0.127, 1.779, 19.675], [3.654, 2.899, 23.26], [2.663, 3.476, 16.18], [3.659, 6.779, 21.787], [8.906, 0.415, 21.499], [3.65, 1.878, 19.65], [3.653, 5.342, 23.318], [3.584, 9.59, 19.421], [1.899, 2.939, 21.308], [0.159, 5.339, 23.322], [8.901, 8.193, 21.307], [5.408, 0.416, 21.496], [7.971, 7.81, 15.486], [9.083, 10.492, 14.428], [0.598, 8.67, 15.262], [3.571, 0.661, 18.02], [7.368, 9.599, 19.167], [9.106, 1.798, 17.652], [5.408, 9.444, 22.885], [5.401, 2.942, 21.305], [1.727, 3.298, 19.278], [7.154, 5.344, 23.322], [0.178, 0.536, 18.036], [1.54, 4.685, 17.642], [0.149, 2.897, 23.263], [8.903, 4.194, 22.897], [5.539, 8.548, 19.122], [5.407, 5.663, 21.503], [9.116, 9.818, 17.298], [7.156, 6.782, 21.793], [3.434, 4.422, 19.381], [5.397, 10.467, 17.988], [1.909, 9.441, 22.885], [0.159, 6.776, 21.79], [7.32, 0.569, 17.728], [1.928, 9.947, 17.455], [1.915, 8.188, 21.301], [7.148, 2.901, 23.265], [3.663, 8.15, 23.258], [8.907, 5.667, 21.51], [1.95, 8.459, 19.204], [3.655, 1.53, 21.785], [5.7, 3.896, 16.437], [0.165, 9.537, 19.372], [7.19, 7.16, 19.693], [0.043, 4.325, 19.641], [0.164, 8.147, 23.257], [7.258, 1.794, 19.545], [1.907, 5.661, 21.5], [8.906, 9.446, 22.89], [6.781, 10.171, 15.756], [3.876, 8.79, 15.463], [0.157, 10.588, 23.316], [5.865, 8.416, 15.455], [7.352, 1.327, 14.604], [1.716, 2.008, 17.67], [1.904, 0.413, 21.496], [0.154, 1.529, 21.79], [1.905, 4.193, 22.893], [0.226, 6.936, 19.619], [5.408, 8.192, 21.301], [8.85, 4.641, 17.917], [3.954, 5.06, 16.682], [5.638, 7.746, 17.354], [4.345, 2.583, 13.176], [4.124, 2.305, 16.972], [8.671, 2.798, 14.473], [10.089, 3.875, 14.494], [9.895, 5.334, 15.533], [6.823, 5.284, 15.739], [-0.092, 5.584, 18.192], [4.946, 3.355, 19.524], [9.366, 8.964, 15.612], [8.356, 6.123, 16.159], [3.13, 1.738, 12.184], [2.194, 8.535, 16.034], [6.78, 2.144, 16.334], [2.136, 7.302, 17.514], [9.31, 7.056, 17.58], [6.138, 3.979, 18.376], [3.705, 7.071, 19.584], [3.33, 5.92, 18.153]]}, "run_times": ["melt and quench of 2 cells with the learned potential PET-MAD, 64 runs (165 atoms): 2,139 to 5,651 s each on 4 vCPUs (AMD EPYC, Intel Xeon).", "r²SCAN relaxation, 128 runs (165 atoms): 107 to 778 s each on 16 vCPUs (AMD EPYC, Intel Xeon).", "HSE06 single point, 4 runs (165 atoms): 545 to 797 s each on 16 vCPUs (AMD EPYC)."]}